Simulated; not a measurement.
{"formula": "Sc6Ge2SiSe3", "space_group": "C2/m", "property": "Bader charges", "method": {"name": "r²SCAN, with Bader's analysis of the density", "program": "our DFT code", "known_error": "In our tests on over 100 crystals, our DFT code's and VASP's mean charges of an element differed by 0.01 e in the median, and by about 0.3 e at most, in perchlorates, where our DFT code's match a calculation with all the electrons."}, "notes": ["A Bader charge is not an oxidation state: in a salt it's usually smaller, and in an alloy it also counts how the atoms share the space.", "Our own script averages the atoms' charges, and gives any maximum of the density on a bond between two like atoms of a non-metal or metalloid to those atoms.", "Electrons between the atoms, as in an electride, count as an atom's unless the density has a maximum there."], "structure": {"cell": {"a": 17.03, "b": 3.869, "c": 7.822, "beta": 104.34}, "sites": [["Sc", "4i", 0.1631, 0, 0.0901], ["Sc", "4i", 0.1695, 0, 0.5757], ["Sc", "4i", 0.4973, 0, 0.7586], ["Ge", "4i", 0.3335, 0, 0.667], ["Si", "2a", 0, 0, 0], ["Se", "2c", 0, 0, 0.5], ["Se", "4i", 0.3332, 0, 0.1667]], "relaxed_in": "r²SCAN", "starting_structure": "a calculated one from the Alexandria database"}, "values": {"mean_charges_e": {"Sc": 1.62, "Ge": -1.83, "Si": -1.86, "Se": -1.4}, "mean_basin_volumes_Å3": {"Sc": 11.5, "Ge": 30.4, "Si": 30.3, "Se": 30.0}}, "ground_state": {"method": "r²SCAN", "program": "our DFT code", "energy_above_hull_meV_per_atom": 32, "magnetic_order": "none"}, "run_times": {"this_property": ["Our DFT code, r²SCAN single point with Bader charges (12 atoms, 405 k-points): 14 s on 16 vCPUs (AMD EPYC)."]}}